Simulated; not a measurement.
{"property": "adsorption energy beyond DFT", "adsorbate": "AlMe3", "adsorbate_name": "trimethylaluminium", "adsorbate_formula": "C3H9Al", "surface": "bare W(110)", "series": ["Adsorption of the methylaluminium chlorides on bare W(110), changing the number of Cl", "Adsorption of compounds of Al on bare W(110), changing the ligands", "Adsorption of the compounds MMe3 on bare W(110), changing the central atom M", "Adsorption of AlMe3 on the close-packed faces of bare metals, changing the metal", "Adsorption of AlMe3 on the metals, nitrides and oxides that meet in selective deposition, changing the surface"], "definition": "The energy of the slab with one adsorbate, less those of the relaxed clean slab and the free adsorbate, so that a negative one means binding. It has no zero-point, thermal or spin–orbit term.", "slab": "The slab was cut from the bulk crystal, with 4 atomic layers. The lowest 2 are held at the bulk's places. Its cell has 64 W, and one adsorbate on one side, which is 0.88 per nm².", "structures": "A value beyond DFT is from single points on r²SCAN+rVV10's lattice and structures, and not at its own minimum. The structure with the adsorbate is the lowest found in which it stays whole, from poses that learned potentials proposed. Its Al is bonded to 3 W of the surface; 3 of its C are each bonded to 1 W of the surface; 1 of its H is bonded to 1 W of the surface.", "methods": {"RPA": "Exact exchange and the RPA's correlation on PBEsol's orbitals, with PAW, cutoffs of 570 eV for the orbitals and 200 eV for the response, and the DFT code's own corrections for that cutoff and for the mesh. It takes the whole slab, without spin, in a cell 24 Å high, with a shifted 2×2 mesh, and the free adsorbate in a box. The slab has Fermi–Dirac smearing of 0.1 eV.", "the functionals": "Plane-wave PAW DFT, with a dipole correction and Gaussian smearing of 0.2 eV, extrapolated to none. r²SCAN+rVV10 relaxed the slabs at a cutoff of 570 eV with a Γ-centred 3×3 mesh. rev-vdW-DF2 and vdW-DF2 each relaxed the lowest structure and its references again, with no search of its own (so a looser form may be lower in it) and with the slab scaled to its own lattice, at 510 eV (570 for vdW-DF2). The free adsorbate is in a box, at Γ with 0.01 eV of smearing, relaxed from a conformer that the learned potential OrbMol chose. The DFT code's cutoffs are the middle of a smooth edge, and its single points have its search for lower electronic states. The slab's runs have no spin."}, "known_errors": {"beyond DFT": "This sort of face and adsorbate is unchecked against measurements. Against 16 measured energies of NH₃ and small organic molecules on Cu, Ag, Au and Pt, RPA erred by 0.12 eV (18%) on average, and missed our marks for changes between like cases; r²SCAN+rVV10 erred by 0.22 eV (31%) in the same cases. In tests of convergence alone, a finer mesh or a higher response cutoff moved the RPA by 0.01 eV (1%) on average.", "the functionals": "Against 16 measured energies of NH₃ and small organic molecules on Cu, Ag, Au and Pt, r²SCAN+rVV10 failed our check. It missed them by 0.22 eV on average (31% of their mean), always binding too strongly, and changes between like cases by 0.22 eV (42%). The other methods' errors in the energies were 11% in rev-vdW-DF2, 34% in vdW-DF2 and 55% in RPBE (4 cases). None of those adsorbates had Al. Against the RPA on its own structures, on Cu, Ru, Mo and TiN, r²SCAN+rVV10 bound molecules more strongly by 0.42 eV on average (44%, in 38 cases), and atoms and radicals by 0.45 eV (12%, in 17). rev-vdW-DF2 did so by 21% and 13%. In 70 random cases, two searches that were at least as thorough as this one differed by over 0.05 eV in five (by up to 1.2 eV, or about 50%), and in a sixth only one of them found a minimum with the molecule whole. So a lower structure is missed in a few per cent or more. In 25 cases, 1.3 to 2 times the area moved the energy by 0.02 eV on average (1%), and 0.19 at most. On ten metallic faces two more held layers moved CO's and O's energies by 0.06 eV on average (2%), and by 0.13 at most."}, "notes": ["The energies count from a single molecule, but its vapour can be largely dimers or larger clusters, from which it would bind less strongly.", "In r²SCAN+rVV10 the search also met a lower product of a reaction, so the whole adsorbate is at best metastable."], "doubts": ["Some of these results are doubtful; see the notes after them."], "adsorption_energy_eV": {"RPA": -1.62, "r²SCAN+rVV10": -2.25, "rev-vdW-DF2": -1.88, "vdW-DF2": -0.82}, "agreement": "All the methods agree on the sign.", "structure": {"about": "In Å, from the slab's nearest atom, with z along the outward normal.", "cell_ang": [[10.951, 0.0, 0.0], [-3.65, 10.325, 0.0], [0.0, 0.0, 28.0]], "adsorbate": ["Al -1.38 0.98 2.09", "C -1.14 2.89 2.61", "H -0.30 2.90 3.31", "H -2.06 3.20 3.11", "H -0.90 3.76 1.94", "C 0.22 -0.15 2.54", "H 0.95 -0.67 1.85", "H -0.16 -0.98 3.14", "H 0.88 0.48 3.14", "C -3.10 0.11 2.60", "H -3.69 0.87 3.11", "H -3.84 -0.40 1.94", "H -2.83 -0.69 3.30"], "nearest_atoms_of_the_slab": ["W 0.00 0.00 0.00", "W -2.80 -0.01 -0.01", "W -0.93 2.65 -0.01", "W -5.53 0.02 -0.12", "W -1.86 5.21 -0.12", "W 0.88 -2.58 -0.12", "W 2.73 0.03 -0.12", "W 0.89 5.19 -0.12", "W -4.60 -2.57 -0.12", "W 1.82 2.62 -0.12", "W -1.86 -2.59 -0.12", "W -3.70 2.62 -0.12", "W 3.62 -2.56 -0.10"]}, "notes_on_the_results": {"doubts": ["The RPA's value includes a correction of +0.21 eV for its mesh, which may be too coarse."]}, "run_times": ["the RPA on PBEsol's orbitals, in the DFT code, 2 runs (64 to 77 atoms): 236 to 252 s each on one H200.", "the RPA on PBEsol's orbitals, for the free adsorbate, in the DFT code (13 atoms): 27 s on one H100."]}